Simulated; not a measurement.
{"material": "amorphous SiO₂", "defect": "Zn in place of Si", "method": "These results are calculated by density functional theory, in the hybrid HSE06 unless a key names another functional. The film is modelled by 6 periodic cells, with no surface, which were chosen from 12 for a low energy, a wide gap and few dangling bonds. First the learned potential PET-MAD-S 1.6 quenched them from the melt at about 80 K/ps, with springs to keep hot anions from pairing. r²SCAN then aged each by keeping whichever of over 100 local disturbances lowered it, and r²SCAN+rVV10 relaxed it to zero stress. Plain r²SCAN then relaxed its atoms once more. Each site is a random Si atom of a cell. The film only relaxes about the defect, and isn't melted or annealed with it, so an impurity that was there during growth may be bonded otherwise. Our plane-wave PAW DFT code relaxed each charge at fixed volume and spin, first in r²SCAN (500 eV) from distorted starts and from the neighbouring charges' structures, and then in HSE06 (450 eV) from the best of those, at the k-point (¼, ¼, ¼), with Γ too for the band edges. Spin–orbit coupling and zero-point motion are left out. Charged cells have Kumagai and Oba's correction, and vertical levels that of Gake et al., both in our own code, with the film's dielectric constants from perturbation theory in r²SCAN, at Γ in one to three of its cells.", "known_error": "In our tests, mostly on vacancies, H and main-group guests in oxides and nitrides, a site's thermodynamic level in HSE06 moved by 0.05 eV in VASP at the same structures (root mean square), by 0.2 in a cell four times as large, and by 0.2 with 60% more starts, which moved a mean of six sites by 0.1. Most hardly moved, and a few by 1 eV or more. Those starts moved HSE06's vertical levels by 0.4 eV, and formation energies in both HSE06 and r²SCAN by 0.2, apart from two sites in Si₃N₄. Where we compared them, HSE06's gaps of such cells lay from about 1.5 eV under measured ones (SiO₂ and AlN) to about 1 over (Nb₂O₅), so whether a level near an edge is in a real film's gap isn't settled.", "check_against_measurements": "In HSE06, eleven vertical levels in amorphous oxides were 0.9 eV from measured absorption, photoemission and detrapping energies (root mean square), which misses our bar of 0.6, though an absorption also has the attraction that these leave out. The error in a change was 1.2 eV, against 2.1 for predicting none. HSE06's thermodynamic levels in two silicate glasses failed against redox potentials in melts: under 80% of pairs were in order, and changes were worse than predicting none. A melt compensates each charge and these cells don't, and the errors follow the defect's charge, by about 1 eV for each unit.", "warnings": ["Some of these results are doubtful; see the notes after them."], "definitions": "A level is the Fermi level at which two relaxed charges are equal in energy, whatever barrier lies between them. A vertical level keeps the atoms of its first charge, and has no attraction between electron and hole. Each method's edges are its own highest filled and lowest empty levels of the same cell with nothing added. They can be tail states, and they and the film's own traps can lie on the miscoordinated atoms that a fast quench leaves. U is the level at which a charge gains an electron less that at which it loses one. It is given only at sites where every carrier is on or beside the defect, and the spin on the Zn changes in both steps with no bond between anions made or broken, so its mean needn't be the difference of the mean levels. A carrier counts as spread if under about half of it lies in a sphere of 15 atoms' volume. So small a cell can't hold a shallow, hydrogen-like state. A state with no unpaired electron is spin-restricted. Each method has its own state of each charge, which is the lowest that it found, except that one with a spread carrier has to be 0.7 eV lower to count, and one with a carrier trapped elsewhere 0.5 eV. Charges that weren't tried can be lower, as the film itself can trap further carriers. A bond is any contact within 0.45 Å of the covalent radii's sum that no third atom bridges at over 80°. Formation energies have the Fermi level at the method's own valence edge, and exchange atoms with hcp Zn and Si. They leave out what the glass itself gained, where undoing the defect shows a gain. If the Zn held all the change, its formal valence would be the charge plus 4. An atom's spin or share is that in its Voronoi cell.", "charges_tried": ["0", "−1", "−2"], "site": "1 of 6", "place_angstrom": [4.35, 2.66, 2.11], "bonds_of_the_Si_that_was_there_in_r2scan": "O at 1.60, O at 1.61, O at 1.62, O at 1.62 Å", "the_host_cells_atoms_by_number_of_bonds_in_r2scan": {"O": {"2": 72}, "Si": {"4": 36}}, "structure_before_relaxing_made_from_the_r2scan_host": {"lattice_angstrom": [[11.376, -0.183, 0.083], [-0.183, 11.779, 0.377], [0.083, 0.377, 11.96]], "positions_angstrom": {"O1": [1.97, 9.82, 11.91], "O2": [2.3, 9.64, 4.19], "O3": [10.48, 2.21, 10.49], "O4": [1.3, 4.61, 3.98], "O5": [5.87, 3.27, 6.01], "O6": [4.55, 8.43, 3.78], "O7": [4.61, 11.02, 4.01], "O8": [11.03, 9.3, 10.87], "O9": [1.16, 7.24, 3.78], "O10": [1.61, 10.75, 9.49], "O11": [3.93, 6.27, 11.7], "O12": [4.97, 10.13, 6.44], "O13": [10.45, 5.49, 7.13], "O14": [9.49, 6.19, 12.12], "O15": [6.29, 6.56, 4.25], "O16": [8.74, 8.62, 4.32], "O17": [3.85, 6.69, 9.14], "O18": [0.23, 9.35, 2.57], "O19": [5.28, 1.68, 1.22], "O20": [6.49, 10.69, 10.13], "O21": [9.2, 9.83, 6.56], "O22": [8.81, 4.47, 2.39], "O23": [4.32, 10.02, 8.95], "O24": [0.41, 2.1, 4.07], "O25": [6.4, 5.69, 6.76], "O26": [2.71, 11.08, 7.15], "O27": [5.01, 6.68, 1.91], "O28": [6.47, 3.86, 8.61], "O29": [10.86, 10.85, 0.69], "O30": [0.01, 9.15, 5.22], "O31": [6.12, 5.9, 10.27], "O32": [1.33, 6.48, 8.06], "O33": [1.57, 1.25, 7.79], "O34": [4.58, 4.18, 1.63], "O35": [8.68, 10.7, 11.4], "O36": [2.53, 0.57, 12.23], "O37": [7.26, 2.81, 3.79], "O38": [0.4, 1.68, 1.44], "O39": [8.39, 0.94, 9.36], "O40": [8.34, 3.88, 6.79], "O41": [9.13, 7.06, 2.36], "O42": [0.98, 3.34, 6.29], "O43": [11.14, 4.56, 11.08], "O44": [3.51, 9.99, 1.9], "O45": [5.22, 8.38, 10.73], "O46": [10.27, 3.97, 5.01], "O47": [10.62, 11.44, 3.35], "O48": [2.98, 8.46, 7.41], "O49": [6.85, 8.41, 2.46], "O50": [8.49, 4.7, 10.19], "O51": [8.59, 6.02, 5.35], "O52": [1.84, 8.19, 9.87], "O53": [10.85, 8.11, 7.69], "O54": [10.34, 6.46, 9.56], "O55": [6.0, 0.86, 5.24], "O56": [10.48, 1.89, 7.87], "O57": [2.49, 5.82, 1.98], "O58": [6.36, 3.37, 11.1], "O59": [7.77, 2.43, 1.17], "O60": [2.82, 2.29, 1.79], "O61": [9.56, 1.97, 2.91], "O62": [0.11, 10.85, 7.28], "O63": [9.08, 9.69, 2.03], "O64": [10.58, 11.65, 9.97], "O65": [0.95, 3.55, 8.92], "O66": [7.04, 0.82, 11.59], "O67": [11.23, 5.51, 2.11], "O68": [4.67, 2.54, 3.69], "O69": [4.29, 10.86, 11.42], "O70": [7.08, 10.49, 5.05], "O71": [1.66, 2.88, 11.32], "O72": [7.17, 8.11, 6.27], "Si73": [8.43, 8.43, 2.76], "Si74": [10.99, 1.27, 2.9], "Si75": [2.52, 7.44, 8.6], "Si76": [9.83, 5.47, 10.72], "Si77": [10.29, 10.69, 11.25], "Si78": [1.83, 1.63, 0.7], "Si79": [5.08, 9.95, 10.34], "Si80": [6.75, 4.14, 7.05], "Si81": [5.96, 2.37, 4.67], "Si82": [9.43, 4.84, 6.08], "Si83": [3.73, 9.78, 3.46], "Si84": [5.6, 11.08, 5.29], "Si85": [8.33, 2.94, 2.59], "Si86": [7.11, 6.62, 5.65], "Si87": [11.09, 6.58, 8.14], "Si88": [2.96, 10.51, 0.49], "Si89": [1.41, 11.43, 8.04], "Si90": [10.75, 9.39, 6.72], "Si91": [0.4, 3.38, 10.44], "Si92": [3.75, 9.9, 7.46], "Si93": [4.8, 6.82, 10.46], "Si94": [0.4, 3.55, 4.8], "Si95": [1.25, 9.54, 10.5], "Si96": [0.92, 8.83, 3.95], "Si97": [9.98, 1.26, 9.28], "Si98": [6.57, 1.88, 0.26], "Si99": [9.66, 5.68, 1.75], "Si100": [1.19, 5.85, 2.94], "Si101": [0.66, 2.57, 7.66], "Si102": [8.03, 9.31, 5.59], "Si103": [5.67, 7.51, 3.1], "Si104": [7.53, 11.69, 10.82], "Si105": [10.56, 10.31, 2.19], "Si106": [3.94, 5.63, 1.33], "Si107": [6.88, 4.48, 10.05], "Zn108": [4.35, 2.66, 2.11]}}, "gap_in_hse06_ev": 7.56, "gap_in_r2scan_ev": 6.42, "levels": [{"charges": "0/−1", "above_valence_edge_in_hse06_ev": 3.58, "below_conduction_edge_in_hse06_ev": 3.98, "above_valence_edge_in_r2scan_ev": 2.41, "notes_on_hse06": ["Here the spin changes on the atoms beside the Zn, and hardly on the Zn itself."]}, {"charges": "−1/−2", "above_valence_edge_in_hse06_ev": 4.05, "below_conduction_edge_in_hse06_ev": 3.51, "above_valence_edge_in_r2scan_ev": 3.31, "notes_on_hse06": ["Here the spin changes on the atoms beside the Zn, and hardly on the Zn itself."]}], "vertical_levels": [{"from_charge": "0", "to_charge": "−1", "above_valence_edge_in_hse06_ev": 8.07, "below_conduction_edge_in_hse06_ev": -0.5, "notes_on_hse06": ["Here it lies within the conduction band."]}, {"from_charge": "−1", "to_charge": "0", "above_valence_edge_in_hse06_ev": 1.18, "below_conduction_edge_in_hse06_ev": 6.38}, {"from_charge": "−1", "to_charge": "−2", "above_valence_edge_in_hse06_ev": 6.42, "below_conduction_edge_in_hse06_ev": 1.14}, {"from_charge": "−2", "to_charge": "−1", "above_valence_edge_in_hse06_ev": 2.8, "below_conduction_edge_in_hse06_ev": 4.76}], "states_in_hse06": [{"charge": "0", "unpaired_electrons": 0, "carriers": "on or beside the defect", "lowest_of_the_charges_tried_at_fermi_levels": "below 3.58 eV", "formation_energy_in_r2scan_ev": 8.37, "bonds_of_the_added_Zn": "O at 1.79, O at 1.80, O at 2.13 Å", "new_bonds_between_anions": ["O34–O60 at 1.44 Å"], "other_minima": [{"uncorrected_energy_over_this_in_hse06_ev": 1.42, "unpaired_electrons": 2}], "unpaired_electrons_tried_in_either_method": [0, 2], "starts": {"HSE06": 3, "r²SCAN": 25}, "largest_force_ev_per_angstrom": 0.028, "relaxed_positions_of_atoms_that_moved_over_0.15_angstrom": {"O1": [2.0, 10.33, 11.69], "O2": [2.35, 9.26, 4.05], "O3": [10.28, 2.46, 10.34], "O5": [6.5, 2.88, 6.29], "O6": [4.46, 8.28, 2.93], "O7": [4.59, 10.69, 4.07], "O9": [0.83, 7.11, 3.66], "O10": [1.45, 10.73, 9.15], "O11": [3.96, 6.63, 11.84], "O12": [5.05, 10.08, 6.56], "O13": [10.44, 6.0, 6.86], "O15": [5.92, 6.69, 4.49], "O16": [8.65, 8.31, 4.36], "O17": [3.75, 6.63, 9.25], "O19": [5.25, 1.26, 0.98], "O20": [6.51, 10.73, 9.91], "O22": [8.66, 4.42, 2.18], "O23": [4.15, 10.28, 8.99], "O24": [0.26, 2.03, 4.33], "O25": [6.28, 5.47, 6.81], "O26": [2.68, 10.98, 6.9], "O27": [5.04, 5.85, 2.17], "O28": [6.49, 3.8, 8.79], "O29": [10.67, 10.92, 0.8], "O32": [1.23, 6.61, 8.19], "O33": [1.76, 1.29, 7.56], "O34": [3.74, 3.86, 0.76], "O35": [8.69, 10.65, 11.23], "O36": [2.82, 1.01, 11.96], "O37": [7.71, 2.56, 3.93], "O38": [1.05, 1.41, 1.91], "O39": [8.5, 0.83, 9.09], "O40": [8.57, 4.18, 7.23], "O41": [9.41, 6.97, 2.38], "O42": [1.02, 3.5, 6.36], "O43": [11.13, 4.81, 10.75], "O44": [3.26, 10.41, 1.9], "O45": [5.25, 8.46, 10.52], "O47": [10.4, 11.51, 3.38], "O49": [6.94, 7.79, 2.33], "O50": [8.43, 4.85, 10.21], "O51": [8.31, 5.79, 5.24], "O52": [1.92, 8.32, 9.99], "O53": [11.04, 8.44, 7.77], "O54": [10.12, 6.7, 9.4], "O55": [6.14, 0.66, 5.09], "O56": [10.64, 1.85, 7.82], "O58": [6.46, 3.46, 11.34], "O59": [7.71, 2.1, 1.35], "O60": [2.95, 2.96, 1.56], "O61": [9.99, 2.25, 2.49], "O62": [0.05, 11.1, 6.94], "O63": [8.95, 9.57, 2.15], "O64": [10.72, 11.86, 10.16], "O65": [1.1, 3.41, 8.99], "O66": [7.2, 0.88, 11.32], "O67": [11.2, 5.19, 1.97], "O68": [5.07, 2.84, 4.06], "O69": [4.49, 10.9, 11.51], "O70": [7.03, 10.17, 4.97], "O71": [1.24, 3.08, 11.56], "O72": [7.22, 7.91, 6.44], "Si73": [8.45, 8.17, 2.77], "Si74": [11.14, 1.25, 2.98], "Si76": [9.76, 5.67, 10.59], "Si78": [1.96, 1.86, 0.68], "Si80": [6.94, 4.05, 7.28], "Si81": [6.35, 2.25, 4.81], "Si82": [9.41, 5.0, 6.12], "Si83": [3.68, 9.65, 3.24], "Si84": [5.63, 10.89, 5.28], "Si85": [8.49, 2.84, 2.53], "Si86": [6.92, 6.48, 5.73], "Si87": [11.05, 6.86, 8.09], "Si88": [3.07, 10.86, 0.38], "Si89": [1.41, 11.48, 7.74], "Si90": [10.76, 9.52, 6.61], "Si91": [0.26, 3.52, 10.37], "Si95": [1.27, 9.73, 10.39], "Si96": [0.84, 8.72, 3.86], "Si100": [1.04, 5.72, 2.88], "Si102": [8.0, 9.07, 5.61], "Si103": [5.6, 7.14, 2.98], "Si104": [7.6, 11.67, 10.59], "Si105": [10.39, 10.31, 2.27], "Si106": [3.75, 5.48, 1.26], "Si107": [6.85, 4.51, 10.2], "Zn108": [4.71, 2.15, 2.45]}}, {"charge": "−1", "unpaired_electrons": 1, "carriers": "on or beside the defect", "lowest_of_the_charges_tried_at_fermi_levels": "above 3.58 eV and below 4.05 eV", "formation_energy_in_r2scan_ev": 10.78, "correction_included_in_hse06_ev": 0.42, "bonds_of_the_added_Zn": "O at 1.85, O at 1.88, O at 1.96, O at 2.04 Å", "atoms_with_most_spin": [{"atom": "O60", "spin": 0.48, "from_the_added_atom_angstrom": 2.0, "bonds": "Si at 1.61, Zn at 1.96 Å"}, {"atom": "O34", "spin": 0.47, "from_the_added_atom_angstrom": 2.0, "bonds": "Si at 1.61, Zn at 2.04 Å"}], "other_minima": [{"uncorrected_energy_over_this_in_hse06_ev": 0.3, "unpaired_electrons": 1}], "unpaired_electrons_tried_in_either_method": [1], "starts": {"HSE06": 3, "r²SCAN": 12}, "largest_force_ev_per_angstrom": 0.02, "relaxed_positions_of_atoms_that_moved_over_0.15_angstrom": {"O1": [2.02, 10.28, 11.7], "O2": [2.29, 9.38, 4.08], "O3": [10.25, 2.45, 10.29], "O5": [6.49, 2.98, 6.2], "O6": [4.44, 8.36, 3.1], "O7": [4.54, 10.79, 4.12], "O9": [0.89, 7.18, 3.59], "O10": [1.45, 10.75, 9.17], "O11": [3.97, 6.79, 11.86], "O12": [5.08, 10.17, 6.59], "O13": [10.5, 5.97, 6.83], "O14": [9.54, 6.35, 12.01], "O15": [5.96, 6.75, 4.52], "O16": [8.65, 8.39, 4.35], "O17": [3.76, 6.63, 9.25], "O18": [0.1, 9.5, 2.6], "O19": [5.34, 1.26, 1.08], "O20": [6.49, 10.75, 9.86], "O22": [8.66, 4.47, 2.13], "O23": [4.12, 10.29, 9.01], "O24": [0.31, 2.04, 4.22], "O25": [6.34, 5.55, 6.85], "O26": [2.68, 10.99, 6.91], "O27": [5.06, 6.01, 2.19], "O28": [6.51, 3.81, 8.75], "O29": [10.62, 10.91, 0.76], "O31": [6.0, 5.86, 10.39], "O32": [1.27, 6.62, 8.13], "O33": [1.75, 1.3, 7.56], "O34": [4.13, 3.99, 0.83], "O35": [8.68, 10.6, 11.15], "O36": [2.83, 0.96, 11.92], "O37": [7.73, 2.59, 3.86], "O38": [0.85, 1.14, 1.74], "O39": [8.48, 0.83, 9.06], "O40": [8.59, 4.18, 7.2], "O41": [9.36, 7.01, 2.37], "O43": [11.11, 4.76, 10.8], "O44": [3.26, 10.4, 1.91], "O45": [5.32, 8.45, 10.43], "O47": [10.22, 11.54, 3.39], "O48": [3.11, 8.46, 7.5], "O49": [6.9, 7.92, 2.36], "O50": [8.42, 4.86, 10.21], "O51": [8.36, 5.84, 5.25], "O52": [1.92, 8.32, 9.95], "O53": [11.0, 8.42, 7.76], "O54": [10.16, 6.64, 9.37], "O55": [6.15, 0.75, 5.09], "O56": [10.62, 1.83, 7.77], "O58": [6.48, 3.37, 11.27], "O59": [7.82, 2.13, 1.25], "O60": [2.68, 2.74, 1.73], "O61": [10.02, 2.33, 2.48], "O62": [0.07, 11.09, 6.94], "O63": [8.91, 9.6, 2.1], "O64": [10.69, 11.84, 10.12], "O66": [7.23, 0.82, 11.34], "O67": [11.21, 5.27, 1.94], "O68": [5.09, 2.93, 3.95], "O69": [4.51, 10.84, 11.53], "O70": [7.01, 10.24, 4.98], "O71": [1.23, 2.96, 11.5], "O72": [7.26, 7.98, 6.45], "Si73": [8.42, 8.22, 2.77], "Si76": [9.77, 5.65, 10.59], "Si78": [1.92, 1.77, 0.7], "Si80": [6.96, 4.09, 7.24], "Si81": [6.32, 2.34, 4.71], "Si82": [9.44, 4.99, 6.09], "Si83": [3.65, 9.74, 3.3], "Si85": [8.5, 2.89, 2.47], "Si86": [6.97, 6.54, 5.75], "Si87": [11.07, 6.84, 8.06], "Si88": [3.08, 10.83, 0.38], "Si89": [1.41, 11.49, 7.75], "Si90": [10.75, 9.52, 6.61], "Si91": [0.25, 3.48, 10.37], "Si95": [1.29, 9.72, 10.39], "Si96": [0.82, 8.77, 3.85], "Si98": [6.61, 1.69, 0.27], "Si100": [1.09, 5.76, 2.83], "Si102": [8.0, 9.15, 5.6], "Si103": [5.59, 7.25, 3.04], "Si104": [7.59, 11.66, 10.57], "Si105": [10.33, 10.37, 2.25], "Si106": [3.84, 5.52, 1.24], "Zn108": [4.57, 2.55, 2.22]}}, {"charge": "−2", "unpaired_electrons": 0, "lowest_of_the_charges_tried_at_fermi_levels": "above 4.05 eV", "formation_energy_in_r2scan_ev": 14.09, "correction_included_in_hse06_ev": 1.7, "bonds_of_the_added_Zn": "O at 1.90, O at 1.91, O at 1.93, O at 1.96 Å", "unpaired_electrons_tried_in_either_method": [0], "starts": {"HSE06": 2, "r²SCAN": 10}, "largest_force_ev_per_angstrom": 0.024, "relaxed_positions_of_atoms_that_moved_over_0.15_angstrom": {"O3": [10.22, 2.27, 10.23], "O5": [6.02, 3.13, 6.22], "O6": [4.61, 8.56, 3.86], "O7": [4.57, 11.09, 4.18], "O12": [5.06, 10.15, 6.56], "O13": [10.52, 5.63, 7.01], "O19": [5.16, 1.3, 1.01], "O24": [0.36, 2.13, 3.91], "O27": [4.85, 6.94, 1.88], "O34": [4.86, 4.38, 1.74], "O38": [0.19, 1.67, 1.26], "O39": [8.39, 0.7, 9.11], "O40": [8.43, 4.0, 6.97], "O42": [1.0, 3.21, 6.18], "O55": [6.24, 0.81, 5.35], "O56": [10.49, 1.69, 7.69], "O59": [7.58, 2.37, 1.26], "O60": [2.53, 2.67, 1.49], "O65": [0.77, 3.55, 8.75], "O66": [7.24, 0.86, 11.46], "O68": [4.58, 2.44, 4.08], "O71": [1.43, 2.63, 11.05], "Si74": [10.89, 1.29, 2.78], "Si78": [1.7, 1.72, 0.6], "Si91": [0.23, 3.32, 10.27], "Si97": [9.93, 1.16, 9.11], "Si98": [6.45, 1.76, 0.27]}}], "notes_on_the_results": {"warnings": ["HSE06 often shares a hole between two O in silica, as at five of our six sites of Al there, where spin resonance finds it on one."]}}